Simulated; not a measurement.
{"formula": "Ta4NbSn", "space_group": "C2/m", "property": "Bader charges", "method": {"name": "r²SCAN, with Bader's analysis of the density", "program": "our DFT code", "known_error": "In our tests on over 100 crystals, our DFT code's and VASP's mean charges of an element differed by 0.01 e in the median, and by about 0.3 e at most, in perchlorates, where our DFT code's match a calculation with all the electrons."}, "notes": ["A Bader charge is not an oxidation state: in a salt it's usually smaller, and in an alloy it also counts how the atoms share the space.", "Our own script averages the atoms' charges, and gives any maximum of the density on a bond between two like atoms of a non-metal or metalloid to those atoms.", "Electrons between the atoms, as in an electride, count as an atom's unless the density has a maximum there.", "The values leave out spin–orbit coupling."], "structure": {"cell": {"a": 10.482, "b": 3.552, "c": 6.285, "beta": 107.14}, "sites": [["Ta", "4i", 0.3282, 0, 0.6792], ["Ta", "4i", 0.3349, 0, 0.159], ["Nb", "2a", 0, 0, 0], ["Sn", "2c", 0, 0, 0.5]], "relaxed_in": "r²SCAN", "starting_structure": "a calculated one from the Alexandria database"}, "values": {"mean_charges_e": {"Ta": 0.14, "Nb": 0.26, "Sn": -0.82}, "mean_basin_volumes_Å3": {"Ta": 18.2, "Nb": 16.7, "Sn": 22.2}}, "ground_state": {"method": "r²SCAN", "program": "our DFT code", "energy_above_hull_meV_per_atom": 93, "magnetic_order": "none"}, "run_times": {"this_property": ["Our DFT code, r²SCAN single point with Bader charges (6 atoms, 784 k-points): 29 s on 4 vCPUs (AMD EPYC)."]}}